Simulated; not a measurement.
{"formula": "Be2C", "space_group": "Fm-3m", "property": "point defect", "of": {"defect": "V on Be's site"}, "method": {"name": "HSE06 supercell at one k-point, with the atoms held where r²SCAN left them after a search in PBEsol, and corrected for its size", "program": "VASP 6.6.1, with our DFT code for the band gap and the permittivities, and pydefect 0.10.1 for the correction", "known_error": "Twelve levels of V to Ni in five semiconductors, none an oxide or halide, lay 0.2 eV too near the valence band on average and up to 0.75."}, "notes": ["VASP then ran HSE06 on five of the defect's structures and on the perfect cell, with the atoms held. Those are the states that were stable in r²SCAN or might become so, with any other spin that lay lowest in PBEsol but that neither of the two could hold, and the hybrid hasn't tested any other charge. The valence-band top is the perfect cell's highest level, moved by r²SCAN's step from its k-point to the true top, and the gap of 1.9 eV is HSE06's by our DFT code.", "Where V has a partly filled d or f shell, its levels are less sure, since its structures and spins come from semilocal functionals, and a hybrid too can misplace such a shell.", "Only the nearest neighbours are listed, so longer bonds may be left out.", "The remaining notes are on the crystal's structure and ground state.", "The gap in r²SCAN is typically 20 to 30% too narrow, by our tests."], "structure": {"cell": {"a": 4.321}, "sites": [["Be", "8c", 0.25, 0.25, 0.25], ["C", "4a", 0, 0, 0]], "relaxed_in": "r²SCAN", "starting_structure": "a measured one from the Crystallography Open Database"}, "values": {"host_band_gap_eV": 1.91, "stable_charges": [2, 1, 0], "transition_levels": [{"charges": "+2/+1", "above_valence_band_eV": 0.31, "below_conduction_band_eV": 1.6}, {"charges": "+1/0", "above_valence_band_eV": 1.45, "below_conduction_band_eV": 0.47}]}, "ground_state": {"method": "r²SCAN", "program": "our DFT code", "energy_above_hull_meV_per_atom": 0, "magnetic_order": "none"}, "notes_on_the_results": {"notes": ["Charges from +3 to −3 were calculated, in a supercell of 108 atoms whose images lie 9.7 Å apart. There, at one mean-value k-point, away from Γ, VASP relaxed 36 defect structures with PBEsol, and then, with r²SCAN, the best at each charge that the defect held. A relaxation stops, often at its first step in the second functional, once it is predicted to gain under 4 meV more in the first or 8 meV in the second, and that gain is counted. One that runs out of steps may have up to 50 meV left. The size correction (after Kumagai and Oba) uses a static permittivity of 14.5.", "As the Fermi level rises through the gap, the defect's charge goes from +2 to +1, then 0. (+2/+1) lies 0.31 eV above the valence-band top and 1.60 eV below the conduction-band bottom. (+1/0) lies 1.45 eV above the valence-band top and 0.47 eV below the conduction-band bottom. No negative state was found to be stable in the gap (though the crossing (0/−1) lies only 0.05 eV inside the conduction band).", "Counting from the valence-band top, the study from r²SCAN's energies, in the same gap, has (+3/+2) at 0.28 eV; (+2/+1) at 0.57 eV; (+1/0) at 1.63 eV.", "At a charge of +2, with one unpaired electron and 82% of the atoms' spin on one V, it has 4 C at 1.92 Å and 6 Be at 2.29 to 2.32 Å, where Be had 4 C at 1.87 Å and 6 Be at 2.16 Å. At a charge of +1, with two unpaired electrons and 81% of the atoms' spin on one V, it has 4 C at 1.97 Å and 6 Be at 2.28 Å, where Be had 4 C at 1.87 Å and 6 Be at 2.16 Å. At a charge of 0, with three unpaired electrons and 81% of the atoms' spin on one V, it has 4 C at 1.97 to 2.03 Å and 6 Be at 2.27 Å, where Be had 4 C at 1.87 Å and 6 Be at 2.16 Å."]}, "run_times": {"this_property": ["Our DFT code, r²SCAN single point (3 atoms, 432 k-points): 4 s on 4 vCPUs (AMD EPYC).", "Our DFT code, HSE06 single point with band energies (3 atoms, 432 k-points, bands at 1 k-point): 5 s on 16 vCPUs (AMD EPYC).", "Our DFT code, r²SCAN single point with band energies (3 atoms, 10×10×10 k-mesh, bands at 4 k-points): 4 s on 4 vCPUs (AMD EPYC).", "Our DFT code, r²SCAN DFPT Γ-point phonons, permittivity and Born charges with their ground state (3 atoms, 432 k-points, further k-points of its own for the field's response): 6 s on 4 vCPUs (AMD EPYC).", "pydefect, finite-size charge corrections, 42 runs: 2 to 3 s each on 4 vCPUs, summing to 86 s.", "Its runs, timed or not, include those on the perfect crystal, and the semilocal search for the defect's structures."]}}